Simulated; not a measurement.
{"formula": "Ni3Cu", "space_group": "Cmmm", "property": "optical response and colour of a metal", "method": {"name": "r²SCAN", "program": "dft", "known_error": "In our tests on 21 metals, its reflectance near 633 nm missed the measured one by 4 percentage points in the median, but by 19 to 28 in copper, TiN and AuAl₂, and in an earlier test by 38 in VN."}, "notes": ["The spectrum is that of independent particles, without local fields or spin–orbit coupling. The free electrons' damping isn't calculated, but taken as 0.1 eV. The transitions between bands are smeared by 0.1 eV, and their lifetimes, which would smooth peaks and dips, are left out.", "A reflectance is a flat surface's at normal incidence, and the colour is that of its mirror reflection in daylight. They and ε are means over polarisations. The film is free-standing and has that mean ε, and the sunlight is AM1.5G. The sphere is far smaller than the wavelength, and a value for a range is a mean over photon energy.", "r²SCAN puts the filled d bands of Cu too high, so any transitions from them begin too low, in a true metal by some tenths of an eV. These are the figures of the magnetic order that is given, and can change much with that order. The plasma energy and colour can be far off if the moments are false.", "The lowest plasmon is taken as the first energy at which ε₁ rises through zero with an ε₂ under 2, or under 5 if that zero is sharp.", "The remaining notes are on the crystal's structure and ground state.", "r²SCAN can give a metal moments that are too large, or that the real one lacks, and can choose the wrong order."], "caution": "The crystal's structure or ground state is in some doubt; see the notes after the results.", "structure": {"cell": {"a": 4.96, "b": 7.008, "c": 2.463}, "sites": [["Ni", "2a", 0, 0, 0], ["Ni", "4f", 0.25, 0.25, 0.5], ["Cu", "2b", 0.5, 0, 0]], "relaxed_in": "r²SCAN", "starting_structure": "a calculated one from the Alexandria database"}, "values": {"unscreened_plasma_energy_of_free_electrons_eV": 6.55, "least_unscreened_plasma_energy_over_polarisations_eV": 6.28, "polarisation_of_plasmon_and_onset": "none, as they are those of the mean ε", "lowest_plasmon_eV": null, "interband_onset_eV": null, "reflectance_percent": {"450 nm": 61, "550 nm": 65, "633 nm": 68, "650 nm": 69}, "permittivity_at_633_nm": {"ε1": -12, "ε2": 17}, "interband_ε2": {"0.5 eV": 67, "0.75 eV": 37, "1 eV": 33, "1.25 eV": 27, "1.5 eV": 21, "2 eV": 16, "3 eV": 10, "5 eV": 4.5}, "plasmonic_quality_−ε1/ε2_at_633_nm": 0.71, "colour_CIELAB": {"L*": 84, "a*": 1, "b*": 3, "C*": 4}, "sunlight_absorbed_by_an_opaque_piece_percent": 28, "daylight_through_a_10_nm_film_percent": 25, "width_of_hyperbolic_range_eV": 0.0, "absorption_of_a_small_sphere_in_water_um2_per_um3": {"400 to 700 nm": 18, "700 to 1350 nm": 3.6}, "mean_interband_ε2_from_800_to_2500_nm": 33}, "ground_state": {"method": "r²SCAN", "program": "dft", "energy_above_hull_meV_per_atom": 45, "magnetic_order": "ferromagnetic"}, "notes_on_the_results": {"notes": ["The free electrons' plasma energy is 6.55 eV (6.4 along a, 6.3 along b and 6.9 along c). The mean ε₁ first rises through zero at 4.91 eV, but with an ε₂ of 4.2 that is too damped to count as a plasmon. With such a loss a zero counts only if its width is under a fifth of its energy, and this one's width is 1.06 eV. The mean ε has no plasmon up to 24 eV.", "Up to 8 eV, the mean ε₂ of the transitions between bands has a local peak of 7.3 at 5.9 eV. It is already over 1 at 0.3 eV, the lowest energy that is looked at, so no onset is given.", "Between 0.5 and 5 eV, a small sphere of it in water absorbs with its most prominent peak at 4.56 eV, where its cross-section for each volume is 94 μm² per μm³ and ε is −2.0 + 4.6i for the polarisation that absorbs most. The sphere's plasmon needs ε₁ near −3.5 and a small ε₂.", "From 5.53 eV to 5.70 eV, ε₁ is negative for one polarisation and positive for another. But to count as hyperbolic it has to be larger in size than ε₂ in both, and no such range is 0.05 eV wide. Within that stretch it comes nearest at 5.64 eV, where ε is −0.21 + 7.2i along a, −0.18 + 6.3i along b and 0.20 + 6.4i along c.", "The remaining notes are on the crystal's structure and ground state.", "Another structure of this formula, one from Alexandria in space group R-3m, lies 19 meV per atom below the crystal."]}, "run_times": {"this_property": ["r²SCAN single point with independent-particle optics (4 atoms, 5,040 k-points, 30 empty bands, spin-polarised): 9.2 min on 16 vCPUs (AMD EPYC)."]}}